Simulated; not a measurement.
{"formula": "Mg3[BPO4(OH)3]2·6H2O", "space_group": "P-1", "property": "Seebeck coefficient against doping and temperature", "of": {"carriers": "electrons"}, "method": {"name": "Boltzmann equation at a constant relaxation time, on HSE06's bands with spin–orbit coupling, as our own script fitted them to its levels and r²SCAN's", "program": "The DFT code and BoltzTraP2 26.3.1", "known_error": "In our only tests with gaps over 1 eV in r²SCAN, on three oxides and TiCoSb, whose gaps reach 2.2 eV, it fell short of all 14 measured coefficients, typically by a third. Our checks add no k-points between the lines that a note describes, so a value can occasionally be off by several times what they show, above all where many bands cross near an edge, as in a supercell."}, "notes": ["Each mass is that of one parabolic band with as many electrons and the same conductivity or Seebeck coefficient.", "The values without an axis are for grains of all orientations side by side. In so low a symmetry the axes are the conductivity's principal ones, which are found anew at each doping and temperature.", "While one sign of carrier conducts, the coefficient depends on how the relaxation time changes with energy, and not on its length. The second set of values has scattering in proportion to the density of states, which in doped crystals missed measurements by more, nearly always falling short, and sometimes had the wrong sign.", "The highest power factor is sought among the dopings of 10¹⁷ to 10²¹ per cm³ that give the coefficient the carriers' own sign, and leave the Fermi level within 0.5 eV of the gap.", "Doping only moves the Fermi level in the static crystal's bands, which is crude at 10²¹ per cm³. Phonon drag and polarons are left out, and whether the crystal can be so doped or so heated isn't calculated.", "The remaining notes are on the crystal's structure and ground state.", "The gap in r²SCAN+rVV10 is typically 20 to 30% too narrow, by our tests."], "caution": "Some of these results are doubtful; see the notes after them.", "structure": {"cell": {"a": 6.25, "b": 6.286, "c": 9.689, "alpha": 83.33, "beta": 83.95, "gamma": 73.34}, "sites": [["Mg", "1a", 0, 0, 0], ["Mg", "2i", 0.3196, 0.3357, 0.3336], ["H", "2i", 0.1368, 0.3416, 0.8465], ["H", "2i", 0.1468, 0.1548, 0.5682], ["H", "2i", 0.158, 0.3869, 0.5998], ["H", "2i", 0.2962, 0.6878, 0.1228], ["H", "2i", 0.3156, 0.6751, 0.4642], ["H", "2i", 0.3464, 0.1352, 0.8546], ["H", "2i", 0.3224, 0.3378, 0.0502], ["H", "2i", 0.4435, 0.6669, 0.8967], ["H", "2i", 0.5161, 0.9065, 0.3655], ["B", "2i", 0.236, 0.8739, 0.2873], ["P", "2i", 0.1367, 0.7551, 0.7218], ["O", "2i", 0.0114, 0.0132, 0.3391], ["O", "2i", 0.0131, 0.5788, 0.7115], ["O", "2i", 0.1716, 0.7678, 0.8741], ["O", "2i", 0.2146, 0.216, 0.9099], ["O", "2i", 0.2298, 0.8441, 0.1405], ["O", "2i", 0.2382, 0.26, 0.5448], ["O", "2i", 0.2806, 0.6612, 0.3692], ["O", "2i", 0.3551, 0.7116, 0.631], ["O", "2i", 0.4025, -0.0058, 0.3035], ["O", "2i", 0.3914, 0.3947, 0.1187]], "relaxed_in": "r²SCAN+rVV10", "starting_structure": "a measured one from the Crystallography Open Database"}, "values": {"net_doping_per_cm3": [1e+18, 1e+19, 1e+20, 1e+21], "seebeck_coefficient_microvolt_per_K": {"300 K": [-409, -218, -71, null], "600 K": [-499, -303, -128, null], "900 K": [-552, -354, -169, null]}, "seebeck_coefficient_with_scattering_by_density_of_states_microvolt_per_K": {"300 K": [-365, -177, -47, null], "600 K": [-452, -258, -91, null], "900 K": [-503, -307, -127, null]}, "seebeck_coefficient_by_axis_microvolt_per_K": {"best conducting": {"300 K": [-409, -218, -72, null], "600 K": [-500, -304, -129, null], "900 K": [-554, -357, -172, null]}, "second": {"300 K": [-409, -218, -71, null], "600 K": [-499, -303, -128, null], "900 K": [-552, -356, -171, null]}, "third": {"300 K": [-409, -217, -70, null], "600 K": [-498, -302, -126, null], "900 K": [-548, -351, -163, null]}}, "conductivity_over_relaxation_time_1e18_per_ohm_m_s": {"300 K": [0.054, 0.53, 5.2, null], "600 K": [0.052, 0.52, 5.1, null], "900 K": [0.051, 0.51, 5.0, null]}, "conductivity_over_relaxation_time_by_axis_1e18_per_ohm_m_s": {"best conducting": {"300 K": [0.056, 0.55, 5.4, null], "600 K": [0.054, 0.54, 5.3, null], "900 K": [0.053, 0.53, 5.2, null]}, "second": {"300 K": [0.054, 0.54, 5.2, null], "600 K": [0.053, 0.52, 5.1, null], "900 K": [0.051, 0.51, 5.0, null]}, "third": {"300 K": [0.051, 0.51, 4.9, null], "600 K": [0.05, 0.5, 4.8, null], "900 K": [0.048, 0.48, 4.6, null]}}, "fermi_level_above_the_conduction_band_bottom_eV": {"300 K": [-0.06, 0.01, 0.14, null], "600 K": [-0.17, -0.04, 0.13, null], "900 K": [-0.3, -0.12, 0.1, null]}, "conductivity_mass_in_electron_masses": {"300 K": [0.53, 0.53, 0.55, null], "600 K": [0.54, 0.54, 0.56, null], "900 K": [0.55, 0.56, 0.57, null]}, "seebeck_mass_in_electron_masses": {"300 K": [0.52, 0.52, 0.53, null], "600 K": [0.52, 0.52, 0.53, null], "900 K": [0.52, 0.52, 0.52, null]}, "highest_power_factor_over_relaxation_time_1e10_W_per_m_K2_s": {"300 K": 3.0, "600 K": 8.3, "900 K": 14}, "doping_at_that_power_factor_per_cm3": {"300 K": 3e+19, "600 K": 9e+19, "900 K": 1e+20}, "seebeck_coefficient_at_that_power_factor_microvolt_per_K": {"300 K": -131, "600 K": -133, "900 K": -142}, "gap_of_these_bands_eV": 7.19}, "ground_state": {"method": "r²SCAN+rVV10", "program": "dft", "energy_above_hull_meV_per_atom": 0, "magnetic_order": "none"}, "notes_on_the_results": {"notes": ["The bands are r²SCAN's, corrected by a fit to HSE06's own levels at 37 k-points. Near the edges the fit misses a point that is left out of it by about 2 meV, on average.", "The bands have a gap of 7.19 eV, against a gap of 5.97 eV in r²SCAN with spin–orbit coupling.", "Within 0.3 eV of their bottom, the conduction bands have minima at Γ (one valley).", "The sums count the calculated bands' states within 1.2 eV of the band edges, with BoltzTraP2's limit on the Fermi function's argument (fd._FD_XMAX) set to 60. For the second set, our script finds the mean squared velocity at each energy in bins of 0.005 meV, on up to eight randomly shifted k-meshes.", "BoltzTraP2 interpolated the bands from 590 k-points that symmetry leaves distinct, and misses further points near the edges by about 1 meV. The crystal's lattice planes lie up to 9.6 Å apart, so each k-point near a band edge was put on a line of 12 across the zone, at right angles to those planes. As a check, the sums were repeated with lines of half as many, and with a Fourier series that is smoother from one line to the next, each time with other random shifts. That changes the given tables of Seebeck coefficients and conductivities by 1% or less, with a coefficient's size taken as at least 86 μV/K and at most 500.", "A null Seebeck coefficient at one doping is where the Fermi level would lie over 0.5 eV beyond the gap, which wasn't calculated."]}, "run_times": {"this_property": ["r²SCAN single point, 2 runs (45 atoms): 8 s (32 k-points) and 20 s (108 k-points) on 16 vCPUs (AMD EPYC).", "r²SCAN single point with band energies, 3 runs (45 atoms, 32 k-points): from 10 s (bands at 15 k-points) to 25 s (bands at 134 k-points) on 16 vCPUs (AMD EPYC), summing to 48 s.", "r²SCAN+SOC single point with band energies, 5 runs (45 atoms, 32 k-points): from 32 s (bands at 7 k-points) to 1.7 min (bands at 55 k-points) on 16 vCPUs (Intel Xeon), summing to 5.9 min.", "Gaussian-process model of a hybrid's correction to the bands, 3 runs: 2 to 3 s each on 4 vCPUs (Intel Xeon), summing to 7 s.", "HSE06+SOC single point with band energies, 3 runs (45 atoms, 12 k-points, light settings): from 2.0 min (bands at 9 k-points) to 2.9 min (bands at 12 k-points) on 32 vCPUs (Intel Xeon), summing to 7.1 min.", "r²SCAN+SOC single point with band energies, 5 runs (45 atoms, 32 k-points): from 62 s (bands at 88 k-points) to 3.4 min (bands at 87 k-points) on 16 vCPUs (Intel Xeon), summing to 12 min.", "BoltzTraP2, band interpolation and Boltzmann transport, 3 runs (45 atoms, 14 bands): from 18 s (590 irreducible k-points) to 19 s (371 irreducible k-points) on 4 vCPUs (AMD EPYC), summing to 55 s.", "BoltzTraP2, band interpolation and search for valleys (45 atoms, 14 bands, 158 irreducible k-points): 5 s on 4 vCPUs (AMD EPYC).", "Together these used 9.0 vCPU-hours."]}}